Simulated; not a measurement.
{"material": "P6/mmm BaAg₅(0001) on F-43m NiMnSb(100)", "family": "joints between two conductors", "design": {"substrate": "NiMnSb", "film": "BaAg5", "fit": 1}, "method": "One abrupt interface between two stoichiometric slabs in vacuum, at 0 K, with the film strained to the substrate. Indices are on the axes of each space group's standard setting. Each crystal was relaxed beforehand in r²SCAN+rVV10 in VASP. The learned potential PET-MAD ranked its faces and endings, and with D3 chose the arrangement, and but for magnetic metals and some other magnets set the film's thinning and inner displacements and each slab's far face, which DFT holds as they are. r²SCAN+rVV10 in our DFT code (PAW, 480 eV, dipole correction) relaxed up to 6 Å on each side of the interface, and the same atoms of each slab alone, for up to three pairs of endings. The values are those of the pair with the highest work of separation less the cost of its two cuts, which is the potential's less what the bare slabs gain in DFT.", "check_against_measurements": {"summary": "The works were compared with published values for 30 pairs. The 6 pairs of solid elements, whose values rest on estimated surface energies, were 0.27 J/m² off (root mean square), but the 24 of a metal on a carbide, nitride or boride, mostly measured as liquid drops and then raised by 28% (the median by which the solid metals' calculated surface energies exceed their liquids' measured surface tensions), were 1.3 J/m² too high on average, and their differences hardly beat predicting none (1.15 against 1.26 J/m²). The work functions of 41 faces, nearly all of elements, were 0.31 eV off, and 0.11 eV too low on average. Works between other compounds, and the distance, are unchecked. About a fifth of the library was added after this comparison: most of its magnets, ordered alloys and semimetals, every crystal of over 24 atoms, and those with Pr, Nd or a noble gas.", "properties": {"work of separation": {"bar": "missed, with an error in a change of 1.18 J/m², against a bar of 0.45 and 1.44 for predicting no change", "least_change_taken_as_resolved": "1.45 J/m²"}, "contact potential": {"bar": "missed, with an error in a change of 0.41 eV, against a bar of 0.30 and 0.82 for predicting no change", "least_change_taken_as_resolved": "0.45 eV"}}}, "warnings": ["r²SCAN often makes a magnetic metal's moments too large, as it may NiMnSb's.", "Nothing tests how far the two crystals would react in time, or whether this interface could be grown. Other faces, endings or oxygen contents can give very different values."], "caution": "Some of these results are doubtful; see the notes after them.", "substrate": {"formula": "NiMnSb", "space_group": "F-43m", "lattice_lengths_A": [5.867, 5.867, 5.867], "face": "(100)", "cells_in_the_ending": 1, "outer_planes_before_relaxing": "Ni, MnSb at 1.5 Å, Ni at 2.9 Å", "on_the_relaxed_bare_face": "each element's outermost atom lies at a depth of 0.0 Å for Ni, 1.3 Å for Sb and 1.4 Å for Mn", "bare_work_function_eV": 3.89}, "film": {"formula": "BaAg5", "space_group": "P6/mmm", "lattice_lengths_A": [5.825, 5.825, 4.541], "face": "(0001)", "cells_in_the_ending": 1, "outer_planes_before_relaxing": "Ag₃, BaAg₂ at 2.3 Å", "on_the_relaxed_bare_face": "each element's outermost atom lies at a depth of 0.0 Å for Ag and 2.1 Å for Ba", "note": "The lattice lengths are the unstrained crystal's, and the bare levels the strained film's.", "bare_work_function_eV": 4.21}, "fit": "3 cells of BaAg₅(0001) on 5 of NiMnSb(100), with [11-20] along [010], in 86.0 Å² and 114 atoms; the film is strained by +0.7% and −3.1% in the plane and +1.3% along its normal", "values": {"work_of_separation_J_per_m2": 2.23, "shortest_distance_across_A": 2.5, "contact_potential_eV": 0.31}, "standard_errors": {}, "definitions": {"work_of_separation_J_per_m2": "The energy to part the interface into two relaxed slabs, with the film still strained.", "shortest_distance_across_A": "The shortest distance between an atom of the substrate and one of the film.", "contact_potential_eV": "The film's work function less the substrate's, on the bare faces that join."}, "search": ["the learned potential PET-MAD, with D3's dispersion, relaxed 32 placings of 4 pairs of endings, and has a work of separation of 2.59 J/m² for this one", "NiMnSb ends, before relaxing and in one cell of its face, in Ni, MnSb at 1.5 Å, Ni at 2.9 Å", "BaAg₅ ends, before relaxing and in one cell of its face, in Ag₃, BaAg₂ at 2.3 Å", "the potential has no spin, and was given Ti in place of Mn", "in the search, magnetic NiMnSb kept its bulk's structure throughout"], "other_endings": ["in the same DFT with BaAg₅ ending in BaAg₂, Ag₃ at 2.3 Å, which ranks 0.16 J/m² behind: contact potential −1.02 eV and work of separation 2.06 J/m², with a bare work function of 2.87 eV for BaAg₅ and Ag–Ni nearest across (its joined cell's furthest atom, of Ba, moved 0.47 Å)", "in the same DFT with NiMnSb ending in MnSb, Ni at 1.5 Å, MnSb at 2.9 Å, which ranks 0.87 J/m² behind: contact potential −0.14 eV and work of separation 1.44 J/m², with a bare work function of 4.34 eV for NiMnSb and Ag–Mn nearest across (its joined cell's furthest atom, of Ag, moved 0.24 Å)"], "bonding": "shortest distance across 2.50 Å (Ag–Ni, the film's atom first); contacts within 1.17 times their covalent radii and 0.7 Å of both atoms' shortest: Ag–Ni 20.9 per nm² at 2.50–2.71 Å, Ag–Mn 5.8 per nm² at 2.88–2.96 Å, Ag–Sb 4.6 per nm² at 2.96–3.04 Å", "magnetism": ["bulk NiMnSb is ferromagnetic, with 3.9 µB on Mn and 4.0 µB for each formula unit, which came lowest from 9 collinear starts in VASP's r²SCAN before it was relaxed, by 77 meV for each magnetic atom; longer and non-collinear orders weren't tried, and the real crystal's may differ", "in our DFT code's spheres, which differ from VASP's, its magnetic atoms nearest the interface have 3.9 µB on Mn, against 3.9 µB on Mn at the bare face; inside the slab they have 3.8 µB on Mn", "with spins started as in the bulk, the joined cell has 83.7 µB, and its parts 85.0"], "moments_of_the_structures_atoms_bohr_magnetons": [4.1, -0.09, 0.14, 3.85, -0.06, 0.21, 3.86, -0.06, 0.2, 3.91, -0.04, 0.29, 4.1, -0.09, 0.14, 3.85, -0.06, 0.2, 3.85, -0.06, 0.2, 3.89, -0.04, 0.29, 4.1, -0.09, 0.14, 3.85, -0.06, 0.22, 3.86, -0.06, 0.2, 3.87, -0.04, 0.28, 4.1, -0.09, 0.13, 3.85, -0.06, 0.21, 3.87, -0.06, 0.21, 3.9, -0.04, 0.28, 4.1, -0.09, 0.13, 3.85, -0.06, 0.21, 3.86, -0.06, 0.19, 3.86, -0.04, 0.26, 0.0, 0.0, 0.0, 0.0, 0.0, 0.0, 0.0, 0.0, 0.0, -0.0, -0.0, 0.0, -0.0, 0.0, -0.0, 0.01, 0.0, 0.0, 0.0, 0.0, 0.0, 0.0, 0.0, 0.0, 0.0, 0.0, 0.0, 0.0, 0.0, 0.0, 0.0, 0.0, 0.0, 0.01, 0.01, 0.01, 0.0, 0.0, 0.0, 0.0, 0.0, -0.0, 0.0, -0.0, 0.0, 0.0, 0.0, 0.0, 0.0, -0.0, 0.0, 0.0, 0.0, 0.0], "structure": {"cell_A": [[4.148, 4.148, 0.0], [-12.445, 8.297, 0.0], [0.0, 0.0, 38.4]], "symbols": "Mn Sb Ni Mn Sb Ni Mn Sb Ni Mn Sb Ni Mn Sb Ni Mn Sb Ni Mn Sb Ni Mn Sb Ni Mn Sb Ni Mn Sb Ni Mn Sb Ni Mn Sb Ni Mn Sb Ni Mn Sb Ni Mn Sb Ni Mn Sb Ni Mn Sb Ni Mn Sb Ni Mn Sb Ni Mn Sb Ni Ba Ag Ag Ag Ag Ag Ba Ag Ag Ag Ag Ag Ba Ag Ag Ag Ag Ag Ba Ag Ag Ag Ag Ag Ba Ag Ag Ag Ag Ag Ba Ag Ag Ag Ag Ag Ba Ag Ag Ag Ag Ag Ba Ag Ag Ag Ag Ag Ba Ag Ag Ag Ag Ag", "substrate_atoms": 60, "positions_from_the_learned_potential_A": [[-8.3, 8.3, 7.47], [-6.22, 10.37, 7.47], [-8.3, 10.37, 8.93], [-6.22, 10.37, 10.4], [-8.3, 8.3, 10.4], [-6.22, 8.3, 11.87], [-8.3, 8.3, 13.33], [-6.22, 10.37, 13.33], [-8.3, 10.37, 14.8], [-6.22, 10.37, 16.27], [-8.3, 8.3, 16.27], [-6.22, 8.3, 17.73], [-4.15, 4.15, 7.47], [-2.07, 6.22, 7.47], [-4.15, 6.22, 8.93], [-2.07, 6.22, 10.4], [-4.15, 4.15, 10.4], [-2.07, 4.15, 11.87], [-4.15, 4.15, 13.33], [-2.07, 6.22, 13.33], [-4.15, 6.22, 14.8], [-2.07, 6.22, 16.27], [-4.15, 4.15, 16.27], [-2.07, 4.15, 17.73], [-4.15, 8.3, 7.47], [-6.22, 6.22, 7.47], [-8.3, 6.22, 8.93], [-6.22, 6.22, 10.4], [-4.15, 8.3, 10.4], [-6.22, 4.15, 11.87], [-4.15, 8.3, 13.33], [-6.22, 6.22, 13.33], [-8.3, 6.22, 14.8], [-6.22, 6.22, 16.27], [-4.15, 8.3, 16.27], [-6.22, 4.15, 17.73], [0.0, 0.0, 7.47], [-10.37, 10.37, 7.47], [-0.0, 2.07, 8.93], [2.07, 2.07, 10.4], [0.0, 0.0, 10.4], [-10.37, 8.3, 11.87], [0.0, 0.0, 13.33], [2.07, 2.07, 13.33], [-0.0, 2.07, 14.8], [2.07, 2.07, 16.27], [0.0, 0.0, 16.27], [-10.37, 8.3, 17.73], [-0.0, 4.15, 7.47], [-2.07, 2.07, 7.47], [-0.0, 6.22, 8.93], [-2.07, 2.07, 10.4], [-0.0, 4.15, 10.4], [2.07, 4.15, 11.87], [-0.0, 4.15, 13.33], [-2.07, 2.07, 13.33], [-0.0, 6.22, 14.8], [-2.07, 2.07, 16.27], [-0.0, 4.15, 16.27], [2.07, 4.15, 17.73], [-7.88, 10.41, 30.93], [-5.52, 8.06, 30.69], [-8.85, 7.24, 30.68], [-7.18, 7.65, 28.4], [-9.95, 8.34, 28.36], [-5.11, 9.72, 28.4], [-7.88, 10.41, 26.09], [-5.56, 8.09, 26.09], [-8.81, 7.19, 26.09], [-7.18, 7.66, 23.82], [-9.95, 8.34, 23.84], [-5.14, 9.7, 23.78], [-7.91, 10.5, 21.8], [-5.79, 8.1, 21.3], [-8.75, 7.19, 21.54], [-6.86, 6.2, 19.14], [-8.24, 8.6, 19.26], [-5.68, 10.29, 19.22], [-6.49, 4.88, 30.93], [0.01, 6.68, 30.69], [-3.32, 5.86, 30.68], [-1.65, 6.26, 28.4], [-4.42, 6.96, 28.36], [-3.73, 4.19, 28.4], [-6.49, 4.88, 26.09], [-0.03, 6.71, 26.09], [-3.28, 5.81, 26.09], [-1.62, 6.21, 23.78], [-4.45, 6.95, 23.77], [-3.66, 4.17, 23.81], [-6.5, 4.78, 21.85], [0.07, 6.78, 21.48], [-3.28, 5.81, 21.51], [-1.64, 6.26, 19.26], [-4.17, 7.48, 19.18], [-4.17, 4.58, 19.26], [-0.96, 3.5, 30.93], [-11.05, 9.44, 30.69], [2.21, 4.47, 30.68], [-0.27, 0.73, 28.4], [1.11, 5.57, 28.36], [1.8, 2.8, 28.4], [-0.96, 3.49, 26.09], [-11.09, 9.48, 26.09], [2.25, 4.42, 26.09], [-0.31, 0.79, 23.78], [1.12, 5.56, 23.73], [1.75, 2.83, 23.74], [-0.8, 3.51, 20.94], [-11.08, 9.37, 21.55], [2.25, 4.51, 21.3], [-0.04, 0.38, 19.24], [-2.96, 1.97, 19.03], [2.16, 2.21, 19.27]], "relaxed_positions_A": [[-8.3, 8.3, 7.47], [-6.22, 10.37, 7.47], [-8.3, 10.37, 8.93], [-6.22, 10.37, 10.4], [-8.3, 8.3, 10.4], [-6.22, 8.3, 11.87], [-8.3, 8.3, 13.35], [-6.22, 10.37, 13.33], [-8.29, 10.37, 14.81], [-6.22, 10.38, 16.32], [-8.3, 8.3, 16.28], [-6.19, 8.28, 17.66], [-4.15, 4.15, 7.47], [-2.07, 6.22, 7.47], [-4.15, 6.22, 8.93], [-2.07, 6.22, 10.4], [-4.15, 4.15, 10.4], [-2.07, 4.15, 11.87], [-4.15, 4.14, 13.34], [-2.07, 6.22, 13.33], [-4.15, 6.21, 14.79], [-2.08, 6.21, 16.3], [-4.17, 4.14, 16.26], [-2.1, 4.14, 17.7], [-4.15, 8.3, 7.47], [-6.22, 6.22, 7.47], [-8.3, 6.22, 8.93], [-6.22, 6.22, 10.4], [-4.15, 8.3, 10.4], [-6.22, 4.15, 11.87], [-4.15, 8.29, 13.33], [-6.22, 6.22, 13.32], [-8.3, 6.23, 14.8], [-6.22, 6.22, 16.27], [-4.15, 8.29, 16.24], [-6.25, 4.16, 17.66], [0.0, 0.0, 7.47], [-10.37, 10.37, 7.47], [0.0, 2.07, 8.93], [2.07, 2.07, 10.4], [0.0, 0.0, 10.4], [-10.37, 8.3, 11.87], [0.0, 0.0, 13.35], [2.08, 2.08, 13.34], [0.01, 2.08, 14.82], [2.08, 2.08, 16.31], [0.03, -0.0, 16.29], [-10.37, 8.31, 17.76], [0.0, 4.15, 7.47], [-2.07, 2.07, 7.47], [0.0, 6.22, 8.93], [-2.07, 2.07, 10.4], [0.0, 4.15, 10.4], [2.07, 4.15, 11.87], [0.0, 4.14, 13.37], [-2.07, 2.07, 13.34], [-0.01, 6.2, 14.82], [-2.07, 2.09, 16.28], [-0.01, 4.15, 16.36], [2.1, 4.19, 17.66], [-7.87, 10.42, 30.94], [-5.52, 8.06, 30.69], [-8.85, 7.24, 30.68], [-7.18, 7.65, 28.41], [-9.94, 8.34, 28.37], [-5.11, 9.72, 28.4], [-7.87, 10.41, 26.1], [-5.56, 8.1, 26.1], [-8.8, 7.19, 26.1], [-7.19, 7.65, 23.82], [-9.95, 8.34, 23.84], [-5.15, 9.7, 23.77], [-7.91, 10.5, 21.76], [-5.81, 8.07, 21.31], [-8.76, 7.2, 21.52], [-6.85, 6.2, 19.1], [-8.21, 8.6, 19.23], [-5.63, 10.24, 19.2], [-6.49, 4.89, 30.94], [0.02, 6.68, 30.69], [-3.32, 5.86, 30.68], [-1.65, 6.27, 28.41], [-4.41, 6.96, 28.37], [-3.72, 4.19, 28.4], [-6.49, 4.88, 26.1], [-0.03, 6.72, 26.1], [-3.27, 5.81, 26.1], [-1.62, 6.2, 23.78], [-4.45, 6.94, 23.76], [-3.65, 4.17, 23.81], [-6.53, 4.77, 21.82], [0.08, 6.8, 21.46], [-3.27, 5.77, 21.5], [-1.66, 6.28, 19.23], [-4.19, 7.48, 19.16], [-4.21, 4.6, 19.23], [-0.96, 3.5, 30.94], [-11.05, 9.45, 30.69], [2.21, 4.48, 30.68], [-0.27, 0.74, 28.41], [1.12, 5.58, 28.37], [1.81, 2.81, 28.4], [-0.96, 3.5, 26.1], [-11.09, 9.48, 26.1], [2.26, 4.43, 26.1], [-0.3, 0.8, 23.77], [1.13, 5.57, 23.73], [1.76, 2.84, 23.75], [-0.8, 3.51, 20.88], [-11.06, 9.39, 21.54], [2.26, 4.53, 21.33], [-0.05, 0.4, 19.25], [-2.99, 1.96, 19.01], [2.18, 2.24, 19.23]], "largest_force_eV_per_A": 0.052}, "notes_on_the_results": {"warnings": ["The joined cell has rearranged, moving an atom of Ag in BaAg₅ by 1.7 Å, and another search could end elsewhere."]}, "run_times": ["structure search with the learned potential PET-MAD and D3 (114 atoms): 189 s on 16 vCPUs (Intel Xeon).", "r²SCAN+rVV10 relaxation of a slab in our DFT code, 7 runs (54 to 114 atoms): 69 to 3,446 s each on 16 vCPUs (AMD EPYC, Intel Xeon).", "r²SCAN+rVV10 single point of a slab in our DFT code, 3 runs (114 atoms): 271 to 919 s each on 60 vCPUs (AMD EPYC, Intel Xeon).", "r²SCAN+rVV10 single point of a slab in our DFT code, 4 runs (54 to 60 atoms): 63 to 100 s each on 16 vCPUs (AMD EPYC, Intel Xeon)."]}